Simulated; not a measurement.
{"formula": "GaV4S8", "space_group": "F-43m", "property": "each d shell's own U and V, and the gap and moments with them", "method": {"name": "linear response for U and V in r²SCAN, starting from the crystal as relaxed in r²SCAN", "program": "dft", "settings": {"element": "V"}, "run_in": "r²SCAN+U+V", "in_general": "U, the repulsion within a d shell, and V, that with the ligands' p shells, come from their occupations' response to shifted levels, self-consistently in r²SCAN, on the ground state's structure and magnetic order. A U belongs to its functional and orbitals, here the 2+ ions'. Gaps missed measured ones by 0.4 eV on average in chlorides, bromides and chalcogenides, and 1 in oxides. MnF₂'s is over 3 eV too narrow. The DFT code calculates the states, their responses and each U and V. Our own scripts take means, gaps and orbitals' shares from its outputs, and the middle of any V that it gives only as a range.", "caveats": ["The ground state's runs didn't search the filling of the open d or f shell, so a state of lower energy, perhaps with a gap, may have been missed."]}, "caution": "Some of these results are doubtful; see the notes after them.", "values": {"mean_U_by_linear_response_in_r²SCAN_in_eV": null, "mean_V_to_the_ligands_by_linear_response_in_r²SCAN_in_eV": null, "band_gap_by_r²SCAN+U+V_in_eV": null, "band_gap_by_r²SCAN+U_with_its_own_U_and_no_V_in_eV": null, "largest_moment_of_an_atom_by_r²SCAN+U+V_in_μB": null}, "structure": {"cell": {"a": 9.703}, "sites": [["Ga", "4a", 0, 0, 0], ["V", "16e", 0.3938, 0.3938, 0.3938], ["S", "16e", 0.1357, 0.1357, 0.1357], ["S", "16e", 0.6284, 0.6284, 0.6284]], "relaxed_in": "r²SCAN", "starting_structure": "a measured one from the Crystallography Open Database"}, "notes_on_the_results": {"notes": ["Linear response in the DFT code, in r²SCAN, gives this crystal no U. With a first guess of U, 6 eV on V, the lowest state that was found in this cell has moments, and a gap of under 0.3 eV or none. In our tests the response of a magnetic metal seldom gave a sound U."], "on_the_method": {"caveats": ["In our tests the response of a magnetic metal seldom gave a sound U."]}}, "run_times": {"this_calculation": ["r²SCAN+U+V ground-state search (13 atoms, 32 k-points, spin-polarised): 3.4 min on 60 vCPUs (AMD EPYC)."]}}